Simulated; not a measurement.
{"formula": "Pd4Zn2GaSn", "space_group": "P4/mmm", "property": "orbital make-up of the electronic states", "method": {"name": "r²SCAN, with Löwdin's projections of the states", "program": "our DFT code", "known_error": "In our tests on 61 crystals, our DFT code and VASP agreed within 0.05 eV on a centre and 1 point on a share nine times in ten, but another choice of orbitals often changes a share by 10 to 60% of itself, and typically moves a centre by 0.1 eV, or by 0.3 for an early metal's d and 0.7 for a metal's p."}, "notes": ["Our DFT code projects the states on free atoms' orbitals, made orthogonal by Löwdin's method, and our own script averages over energy, so counts and shares are approximate.", "A shell's centre is the mean energy of the middle 80% of its filled states, over all its element's atoms, and its marks are the means around their 10% and 90% points. Its count includes its share of the bonds, so a formally empty shell has one too.", "In our tests against measurement (in arXiv:1505.05245 and arXiv:2007.11150), r²SCAN put the d states of Zn and Cd 1.6 to 3.2 eV too high.", "Energies are from the Fermi level, and states are counted down to −12 eV, or −17 for Zn 3d, Ga 4s, Ga 4p, Sn 5s and Sn 5p. A shell may have gaps between its marks, so its centre is a mean and needn't be a level. Weight in a distant band can pull a mark far out, and the centre too.", "Densities of states are of both spins, and are converged to about 5%, except beside narrow peaks and in dips. Those at the Fermi level are averaged over about 0.1 eV, so beside a steep edge they take in its tail.", "The rest of the states lies in shells that aren't named, such as most elements' outer s, or in no orbital, as between the atoms. Most metals' empty p shells aren't projected on, so their neighbours' counts and shares take in part of that weight.", "These states are calculated without spin–orbit coupling, which would split Sn 5p."], "structure": {"cell": {"a": 4.286, "c": 6.559}, "sites": [["Pd", "4i", 0, 0.5, 0.2659], ["Zn", "1a", 0, 0, 0], ["Zn", "1d", 0.5, 0.5, 0.5], ["Ga", "1b", 0, 0, 0.5], ["Sn", "1c", 0.5, 0.5, 0]], "relaxed_in": "r²SCAN", "starting_structure": "a calculated one from the Open Quantum Materials Database"}, "values": {"filled_shells": {"Pd 4d": {"electrons_per_atom": 9.4, "centre_eV": -3.52, "lower_mark_eV": -5.5, "upper_mark_eV": -2.0}, "Zn 3d": {"electrons_per_atom": 10.0, "centre_eV": -7.76, "lower_mark_eV": -7.9, "upper_mark_eV": -7.1}, "Ga 4s": {"electrons_per_atom": 1.2, "centre_eV": -7.5, "lower_mark_eV": -9.1, "upper_mark_eV": -2.4}, "Ga 4p": {"electrons_per_atom": 2.5, "centre_eV": -3.87, "lower_mark_eV": -7.2, "upper_mark_eV": -0.5}, "Sn 5s": {"electrons_per_atom": 1.4, "centre_eV": -8.45, "lower_mark_eV": -10.3, "upper_mark_eV": -2.4}, "Sn 5p": {"electrons_per_atom": 3.1, "centre_eV": -4.03, "lower_mark_eV": -7.2, "upper_mark_eV": -0.6}}, "states_at_the_fermi_level_per_eV_per_atom": 0.37, "mean_states_per_eV_per_atom_in_ranges_from_the_fermi_level": {"−1.5 to 0 eV": 0.36, "−0.3 to 0 eV": 0.38, "0 to 0.3 eV": 0.33, "0 to 1.5 eV": 0.27}, "shares_at_the_fermi_level_percent": {"Pd 4d": 36, "Ga 4p": 18, "Sn 5p": 18, "Sn 5s": 3, "Ga 4s": 2, "Zn 3d": 1, "the rest": 22}, "states_at_the_fermi_level_per_eV_per_atom_of_its_element": {"Pd 4d": 0.26, "Zn 3d": 0.009, "Ga 4s": 0.07, "Ga 4p": 0.53, "Sn 5s": 0.097, "Sn 5p": 0.52}}, "ground_state": {"method": "r²SCAN", "program": "our DFT code", "energy_above_hull_meV_per_atom": 57, "magnetic_order": "none"}, "notes_on_the_results": {"notes": ["Within 1.5 eV of the Fermi level the density of states, per eV and atom and averaged over about 0.1 eV, is highest (0.51) at −0.50 eV. Within 1.5 eV of the Fermi level it is lowest (0.20) at +1.35 eV."]}, "run_times": {"this_property": ["Our DFT code, r²SCAN single point with density of states (8 atoms, 384 k-points, 2,250-point k-mesh for the density of states): 1.7 min on 4 vCPUs (Intel Xeon)."]}}